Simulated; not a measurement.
{"formula": "MnPd2As", "space_group": "Fm-3m", "property": "orbital make-up of the electronic states", "method": {"name": "r²SCAN, with Löwdin's projections of the states", "program": "our DFT code", "known_error": "In our tests on 61 crystals, our DFT code and VASP agreed within 0.05 eV on a centre and 1 point on a share nine times in ten, but another choice of orbitals often changes a share by 10 to 60% of itself, and typically moves a centre by 0.1 eV, or by 0.3 for an early metal's d and 0.7 for a metal's p."}, "notes": ["Our DFT code projects the states on free atoms' orbitals, made orthogonal by Löwdin's method, and our own script averages over energy, so counts and shares are approximate.", "A shell's centre is the mean energy of the middle 80% of its filled states, over all its element's atoms, and its marks are the means around their 10% and 90% points. Its count includes its share of the bonds, so a formally empty shell has one too.", "Energies are from the Fermi level, and states are counted down to −12 eV, or −17 for As 4s and As 4p. A shell may have gaps between its marks, so its centre is a mean and needn't be a level. Weight in a distant band can pull a mark far out, and the centre too.", "Densities of states are of both spins, and are converged to about 5%, except beside narrow peaks and in dips. Those at the Fermi level are averaged over about 0.1 eV, so beside a steep edge they take in its tail.", "The rest of the states lies in shells that aren't named, such as most elements' outer s, or in no orbital, as between the atoms. Most metals' empty p shells aren't projected on, so their neighbours' counts and shares take in part of that weight.", "The remaining notes are on the crystal's structure and ground state.", "r²SCAN can give a metal moments that are too large, or that the real one lacks, and can choose the wrong order."], "structure": {"cell": {"a": 6.254}, "sites": [["Mn", "4a", 0, 0, 0], ["Pd", "8c", 0.25, 0.25, 0.25], ["As", "4b", 0.5, 0.5, 0.5]], "relaxed_in": "r²SCAN", "starting_structure": "a calculated one from the Materials Project"}, "values": {"filled_shells": {"Mn 3d": {"electrons_per_atom": 5.4, "centre_eV": -3.4, "lower_mark_eV": -5.0, "upper_mark_eV": -1.7}, "Pd 4d": {"electrons_per_atom": 9.3, "centre_eV": -3.28, "lower_mark_eV": -5.2, "upper_mark_eV": -1.4}, "As 4s": {"electrons_per_atom": 1.7, "centre_eV": -11.41, "lower_mark_eV": -12.6, "upper_mark_eV": -2.4}, "As 4p": {"electrons_per_atom": 3.7, "centre_eV": -4.44, "lower_mark_eV": -6.6, "upper_mark_eV": -0.6}}, "states_at_the_fermi_level_per_eV_per_atom": 0.39, "mean_states_per_eV_per_atom_in_ranges_from_the_fermi_level": {"−1.5 to 0 eV": 0.59, "−0.3 to 0 eV": 0.43, "0 to 0.3 eV": 0.32, "0 to 1.5 eV": 0.37}, "shares_at_the_fermi_level_percent": {"Pd 4d": 33, "As 4p": 32, "Mn 3d": 15, "As 4s": 4, "the rest": 15}, "states_at_the_fermi_level_per_eV_per_atom_of_its_element": {"Mn 3d": 0.24, "Pd 4d": 0.26, "As 4s": 0.066, "As 4p": 0.5}}, "ground_state": {"method": "r²SCAN", "program": "our DFT code", "energy_above_hull_meV_per_atom": 105, "magnetic_order": "ferromagnetic"}, "notes_on_the_results": {"notes": ["Within 1.5 eV of the Fermi level the density of states, per eV and atom and averaged over about 0.1 eV, is highest (1.18) at −0.95 eV. It stays above half of that from −1.13 to −0.63 eV. Within 1.5 eV of the Fermi level it is lowest (0.18) at +0.50 eV."]}, "run_times": {"this_property": ["Our DFT code, r²SCAN single point with density of states (4 atoms, 10×10×10 k-mesh, 18×18×18 k-mesh for the density of states, spin-polarised): 24 s on 4 vCPUs (AMD EPYC)."]}}